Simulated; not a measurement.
{"material": "amorphous Mo₅₆Fe₂₇Zr₁₁W₆", "nominal_atomic_percent": {"Fe": 27.0, "Mo": 56.0, "W": 6.0, "Zr": 11.0}, "how_its_cells_were_made": "The learned potential PET-OMat-S 1.0 cooled 6 melts of about 100 atoms (starting temperature 2100 to 2400 K) at 16 to 19 K/ps, with its pressure corrected to DFT's, to 45% of their starting temperature, and then to 300 K in a few ps. VASP, in r²SCAN at one k-point, with collinear spin from a ferromagnetic start, then relaxed each glass's atoms and volume at 0 K. So fast a quench leaves more disorder than a real glass has, and the composition may really crystallise or unmix.", "cell": "Number 3 of 6. One cell's values scatter about the glass's.", "atoms_in_the_cell": {"Fe": 27, "Mo": 56, "W": 6, "Zr": 11}, "structure": {"method": "A learned potential's quench, relaxed in r²SCAN by VASP.", "cubic_cell_side_angstrom": 11.592, "positions_angstrom": {"Fe": [[10.66, 5.18, 1.94], [1.08, 2.98, 11.42], [7.38, 8.82, 11.45], [9.2, 7.73, 4.91], [1.2, 9.67, 6.79], [6.92, 8.13, 9.26], [2.58, 4.9, 0.54], [3.19, 10.16, 5.17], [3.72, 11.34, 11.25], [10.12, 0.77, 4.39], [8.88, 3.83, 10.26], [5.02, 1.82, 10.55], [9.58, 9.04, 0.97], [8.84, 8.18, 7.5], [9.65, 8.27, 9.77], [11.16, 3.88, 6.81], [8.09, 4.22, 0.95], [8.45, 0.76, 6.45], [3.46, 2.71, 2.99], [0.1, 8.55, 4.45], [6.34, 5.83, 2.06], [10.92, 4.52, 11.42], [5.03, 1.2, 3.96], [0.75, 5.75, 7.11], [6.81, 2.46, 5.87], [9.67, 9.87, 3.53], [11.41, 0.56, 9.96]], "Mo": [[6.43, 4.0, 9.97], [3.12, 6.94, 10.15], [3.15, 2.14, 0.64], [0.34, 2.62, 4.7], [9.0, 5.69, 6.43], [6.37, 11.12, 10.8], [2.14, 4.52, 5.03], [6.7, 5.57, 4.74], [4.13, 5.11, 3.18], [4.76, 7.76, 3.82], [5.29, 6.37, 8.7], [8.67, 5.39, 3.27], [5.05, 9.45, 1.25], [8.86, 3.39, 7.76], [4.6, 11.45, 8.91], [4.44, 3.49, 5.43], [10.43, 7.5, 2.6], [1.94, 10.47, 9.29], [4.75, 8.98, 10.28], [1.32, 4.95, 9.64], [1.97, 3.12, 7.39], [9.13, 1.16, 9.24], [4.49, 2.55, 7.89], [0.77, 1.43, 2.48], [9.1, 10.85, 10.87], [10.0, 0.06, 1.8], [1.15, 3.98, 2.38], [3.04, 5.56, 7.7], [7.7, 0.52, 3.94], [7.39, 9.78, 5.2], [2.61, 8.89, 3.0], [6.78, 1.68, 8.56], [7.49, 10.69, 1.76], [3.8, 4.1, 9.99], [2.73, 1.5, 5.1], [1.11, 7.86, 8.85], [9.12, 3.09, 5.14], [3.85, 6.93, 1.21], [10.51, 5.76, 9.04], [10.38, 2.11, 0.24], [1.25, 0.26, 0.29], [8.03, 6.04, 8.86], [2.25, 1.62, 9.55], [9.84, 2.87, 2.73], [3.09, 11.39, 2.4], [2.09, 7.41, 5.52], [11.23, 3.02, 9.24], [5.32, 0.84, 1.54], [5.3, 10.29, 3.71], [6.74, 7.52, 6.51], [5.92, 6.43, 11.32], [4.44, 6.24, 5.83], [11.08, 7.74, 6.79], [0.42, 9.8, 1.99], [2.66, 0.15, 7.22], [6.38, 4.51, 7.22]], "W": [[5.12, 3.95, 0.81], [11.48, 9.72, 11.01], [10.72, 10.13, 8.47], [2.48, 9.26, 0.21], [9.92, 10.19, 5.98], [1.66, 6.51, 2.84]], "Zr": [[7.48, 8.06, 2.75], [0.82, 11.08, 4.55], [6.62, 3.19, 3.18], [11.39, 1.03, 7.09], [7.62, 1.76, 0.37], [7.53, 10.35, 8.19], [0.51, 6.95, 0.13], [5.47, 0.19, 6.23], [4.11, 8.85, 7.38], [11.18, 5.56, 4.63], [8.86, 6.48, 0.13]]}}, "density": {"method": "The volume that VASP's r²SCAN gave after the learned potential's quench.", "known_error": "Against 31 measured amorphous metals it was 3% high on average, and its root-mean-square error in a change was 9%.", "g_per_cm3": 9.58}}